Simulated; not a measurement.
{"formula": "Sm2CoScO6", "space_group": "P2_1/c", "property": "point defect", "of": {"defect": "Zr on Sc's site"}, "method": {"name": "HSE06 supercell at one k-point, with the atoms held where r²SCAN left them after a search in PBEsol, and corrected for its size", "program": "VASP 6.6.1, with our DFT code for the band gap and the permittivities, and pydefect 0.10.1 for the correction"}, "notes": ["Charges from +1 to −1 were calculated, in a supercell of 80 atoms whose images lie 10.8 Å apart. There, at one mean-value k-point, away from Γ, VASP relaxed ten defect structures with PBEsol, and then, with r²SCAN, the best at each charge that the defect held. A relaxation stops, often at its first step in the second functional, once it is predicted to gain under 4 meV more in the first or 8 meV in the second, and that gain is counted. One that runs out of steps may have up to 50 meV left. The size correction (after Kumagai and Oba) uses a static permittivity of 17.7 to 19.8 by axis.", "Only the nearest neighbours are listed, so longer bonds may be left out. The host's Co may turn high-spin beside a defect, which wasn't sought, so lower states may have been missed.", "HSE06 may make the gap of a non-magnetic compound of Co far too wide, as it does pyrite's by over 1 eV, so levels may lie nearer one edge or both than is given.", "The remaining notes are on the crystal's structure and ground state.", "Sm is calculated as trivalent, with its 4f electrons held in the core, so their moment and levels are left out. Its PAW file is pslibrary's, regenerated with an added f projector that was set by agreement with VASP.", "Sm's empty 4f level may really lie below the conduction band, and narrow the gap.", "The gap in r²SCAN is usually too narrow, unless a real 4f level lies inside it."], "caution": "Some of these results are doubtful; see the notes after them.", "structure": {"cell": {"a": 5.378, "b": 5.567, "c": 9.348, "beta": 124.58}, "sites": [["Sm", "4e", 0.2346, 0.0569, 0.7495], ["Co", "2a", 0, 0, 0], ["Sc", "2d", 0.5, 0, 0.5], ["O", "4e", 0.143, 0.2135, 0.4504], ["O", "4e", 0.2396, 0.6965, 0.4523], ["O", "4e", 0.3322, 0.0264, 0.2398]], "relaxed_in": "r²SCAN", "starting_structure": "a calculated one from the Alexandria database"}, "values": {"host_band_gap_eV": 4.3, "stable_charges": [1, 0], "further_charges_may_be_stable": true, "transition_levels": [{"charges": "+1/0", "above_valence_band_eV": 3.33, "below_conduction_band_eV": 0.97}]}, "ground_state": {"method": "r²SCAN", "program": "our DFT code", "energy_above_hull_meV_per_atom": 9, "magnetic_order_without_4f_moments": "none"}, "notes_on_the_results": {"notes": ["VASP then ran HSE06 on two of the defect's structures and on the perfect cell, with the atoms held. Those are the states that were stable in r²SCAN or might become so, with any other spin that lay lowest in PBEsol but that neither of the two could hold, and the hybrid hasn't tested any other charge. The valence-band top is the perfect cell's highest level, moved by r²SCAN's step from its k-point to the true top, and the gap of 4.3 eV is HSE06's by our DFT code. The 4f electrons of Sm are held in the core, so any band edge, level or trapping that they would bring is left out.", "As the Fermi level rises through the gap, the defect's charge goes from +1 to 0. (+1/0) lies 3.33 eV above the valence-band top and 0.97 eV below the conduction-band bottom. No negative state was found to be stable in the gap.", "Counting from the valence-band top, the study from r²SCAN's energies, in the same gap, has (+1/0) at 3.35 eV. Not all of that study's levels are settled.", "At a charge of +1, it has 6 O at 2.07 Å, where Sc had 6 O at 2.07 Å. At a charge of 0, with one unpaired electron and 82% of the atoms' spin on one Co, it has 6 O at 2.03 to 2.08 Å, where Sc had 6 O at 2.07 Å.", "At a charge of 0, HSE06 leaves a force of 2.0 eV/Å, net of any in the perfect cell, on an atom, so that state might gain up to some tenths of an eV by relaxing.", "Where Zr has a partly filled d or f shell, its levels are less sure, since its structures and spins come from semilocal functionals, and a hybrid too can misplace such a shell. This method has missed carriers that trap themselves on low-spin Co in its oxides, so it may miss one on Co here, and a level near a band edge may in truth be deeper. At a charge of −1 the extra electrons spread widely from each of the search's usual starting structures that settled in PBEsol, whose conduction band lies too low. So four distorted starting structures were relaxed again at a k-point where that band lies 0.20 eV higher. None gave a settled structure with those electrons localised in the gap. A DX centre isn't ruled out."], "on_the_method": {"known_error": "Twenty donors' levels were 0.13 eV from measured ones on average, but the eight deeper than 0.1 eV were 0.3 off and the worst 1.2."}}, "run_times": {"this_property": ["Our DFT code, r²SCAN single point (20 atoms, 36 k-points): 12 s on 4 vCPUs (Intel Xeon).", "Our DFT code, HSE06 single point with band energies (20 atoms, 54 k-points, bands at 3 k-points): 1.9 min on 16 vCPUs (AMD EPYC).", "Our DFT code, r²SCAN single point with band energies (20 atoms, 90 k-points, bands at 4 k-points): 24 s on 4 vCPUs (Intel Xeon).", "Our DFT code, r²SCAN DFPT Γ-point phonons, permittivity and Born charges with their ground state (20 atoms, 72 k-points, 288-point k-mesh for the field's response in a reduced basis): 17 min on 16 vCPUs (Intel Xeon).", "pydefect, finite-size charge corrections, 10 runs: 2 to 3 s each on 4 vCPUs (AMD EPYC), summing to 25 s.", "Its runs, timed or not, include those on the perfect crystal, and the semilocal search for the defect's structures."]}}